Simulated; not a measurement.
{"formula": "BiMg2O4", "space_group": "C2/m", "property": "relaxed structure and formation energy", "method": {"name": "r²SCAN", "program": "dft", "known_error": "On oxides and halides in our tests, it missed measured formation enthalpies by 0.07 eV per atom and volumes by 1% on average. Its competing phases and elements may have used any of our builds. Put on one zero, their energies agreed within 0.13 meV per atom in nine of ten, but about one magnetic run in fifty ended in another state."}, "notes": ["A learned potential took the relaxation's first steps, and DFT finished it. No distortion of lower symmetry was looked for, except any that an order of spins or orbitals brings, so the crystal may be unstable against one.", "The values with spin–orbit coupling rest on a further run, with no atom moved. All the others leave it out. In our tests on four compounds of Pb, formation energies lay 0.12 eV per atom below measured enthalpies on average without the coupling, and 0.03 below with it.", "The hull is built from a list of measured and predicted phases of these elements, in the same method. Most of those were relaxed by a learned potential and then loosely by DFT, which in a few left the potential's cell as it was.", "Without spin–orbit coupling, which lowers free atoms of Tl, Pb, Bi and Po, the cohesive energy is too high.", "The states at the Fermi level are averaged over about 0.1 eV.", "A label such as O1 counts that element's sites, in the structure's order.", "The formation energy is relative to rhombohedral Bi, hcp Mg and O₂ molecules."], "caution": "Some of these results are doubtful; see the notes after them.", "values": {"formation_energy_eV_per_atom": -2.053, "energy_above_hull_meV_per_atom": 120, "cohesive_energy_eV_per_atom": 4.49, "band_gap_eV": 0.0, "states_at_fermi_level_per_eV_per_atom": 0.18, "unenhanced_sommerfeld_coefficient_mJ_per_K2_per_mol_of_atoms": 0.41, "density_g_per_cm3": 5.37, "volume_Å3_per_atom": 14.2, "magnetic_order": "none", "formation_energy_with_spin_orbit_eV_per_atom": -1.982, "band_gap_with_spin_orbit_eV": 0.0, "states_at_fermi_level_with_spin_orbit_per_eV_per_atom": 0.17, "dimensions_of_bonding": 3, "is_polar": false, "nearest_neighbours_Å": {"Mg–O": 1.99, "Bi–O": 2.21}, "neighbours": {"Bi": "6 O (2 at 2.21 and 4 at 2.26 Å) [BiO₆ octahedron, angles 75 to 105°]", "Mg": "5 O at 1.99 to 2.26 Å", "O1": "3 Mg (2 at 2.02 and 1 at 2.03 Å) and 1 Bi at 2.21 Å", "O2": "2 Mg at 1.99 and 2.26 Å and 2 Bi at 2.26 Å"}, "shortest_distances_of_other_pairs_Å": {"Mg–Mg": 2.96, "Bi–Mg": 3.26, "Bi–Bi": 3.58}, "lowest_mixture_of_other_formulas": [{"formula": "MgO", "space_group": "Fm-3m", "share_of_atoms": 0.381, "formation_energy_eV_per_atom": -2.973, "structure_is_from": "the Materials Project"}, {"formula": "Bi2Mg4O9", "space_group": "P-3c1", "share_of_atoms": 0.357, "formation_energy_eV_per_atom": -2.036, "structure_is_from": "Alexandria"}, {"formula": "Bi4O7", "space_group": "P-1", "share_of_atoms": 0.262, "formation_energy_eV_per_atom": -1.197, "structure_is_from": "the Materials Project"}], "energy_above_that_mixture_meV_per_atom": 120}, "structure": {"cell": {"a": 10.926, "b": 3.578, "c": 5.267, "beta": 105.17}, "sites": [["Bi", "2a", 0, 0, 0], ["Mg", "4i", 0.3567, 0, 0.4915], ["O", "4i", 0.1652, 0, 0.3487], ["O", "4i", 0.4506, 0, 0.2155]], "relaxed_in": "r²SCAN", "before_relaxation": {"source": "a calculated one from the Alexandria database", "space_group": "C2/m", "cell": {"a": 11.088, "b": 3.608, "c": 5.349, "beta": 105.53}, "sites": [["Bi", "2a", 0, 0, 0], ["Mg", "4i", 0.3572, 0, 0.4911], ["O", "4i", 0.1656, 0, 0.3495], ["O", "4i", 0.4505, 0, 0.217]]}}, "notes_on_the_results": {"notes": ["Through its 6 O, Bi shares edges with 2 Bi and 4 Mg, and corners with 6 Mg. Through its 5 O, Mg shares edges with 2 Bi and 3 Mg, and corners with 3 Bi and 2 Mg (Mg–O–Mg 125°).", "Another structure of this formula, one from OQMD in space group Fd-3m, lies 61 meV per atom below the crystal. That structure has a formation energy of −2.114 eV per atom and 12.3 Å³ per atom, and is listed with 14 atoms in its primitive cell. On its own mesh of k-points, that structure's gap is zero in r²SCAN (a full calculation may find another magnetic order, and a gap that differs by about 1 eV).", "No moments survive from a start with parallel spins.", "By the formula's charges, its Bi has a partly filled s shell, so in the real crystal those ions may split into two valences and open a gap. In our tests BaBiO₃, SrBiO₃ and BiO₂ were metals with one Bi site, but had gaps in lower forms with two."]}, "run_times": {"relaxation_and_ground_state": ["The learned potential PET-MAD, first guess at the structure, which DFT may not use (7 atoms): 12 s on 4 vCPUs (AMD EPYC).", "r²SCAN single point (7 atoms, 100 k-points, spin-polarised): 12 s on 4 vCPUs (AMD EPYC).", "r²SCAN relaxation (7 atoms, 392 k-points, 5 steps): 9 s on 16 vCPUs (AMD EPYC).", "r²SCAN single point (7 atoms, 1,024 k-points): 8 s on 16 vCPUs (AMD EPYC).", "r²SCAN single point, 2 runs (7 atoms, 200 k-points, light settings): 7 s and 9 s (spin-polarised) on 4 vCPUs (AMD EPYC).", "r²SCAN single point with band energies (7 atoms, 432 k-points, bands at 633 k-points): 9 s on 16 vCPUs (AMD EPYC).", "r²SCAN single point with density of states (7 atoms, 225 k-points, 1,800-point k-mesh for the density of states): 9 s on 16 vCPUs (AMD EPYC).", "r²SCAN+SOC single point with density of states (7 atoms, 225 k-points, 1,800-point k-mesh for the density of states): 20 s on 16 vCPUs (AMD EPYC).", "Together these used 17 vCPU-minutes."]}}